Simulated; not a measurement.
{"formula": "Na3(CO3)Cl", "space_group": "R-3c", "property": "electric field gradients and quadrupole couplings", "method": {"name": "r²SCAN", "program": "dft", "known_error": "In our tests on 74 crystals, 83 quadrupole couplings of various elements lay typically 10% from the measured ones, and within 25% four times in five, though small ones can be far off."}, "notes": ["The gradients are for atoms at rest. Vzz is the tensor's principal value of largest size. A coupling is the size of eQVzz/h, for the isotope's tabulated quadrupole moment Q (Stone, IAEA, INDC(NDS)-0833, 2021).", "The remaining notes are on the crystal's structure and ground state.", "The gap in r²SCAN is typically 20 to 30% too narrow, by our tests."], "caution": "Some of these results are doubtful; see the notes after them.", "structure": {"cell": {"a": 7.81, "c": 12.861}, "sites": [["Na", "18e", 0.3492, 0, 0.25], ["C", "6a", 0, 0, 0.25], ["O", "18e", 0.8344, 0, 0.25], ["Cl", "6b", 0, 0, 0]], "relaxed_in": "r²SCAN", "starting_structure": "a calculated one, made by putting other elements into a structure from the Materials Project or the Crystallography Open Database and relaxing it with the learned potential PET-OMat"}, "values": {"sites": {"Na": {"Vzz_1e21_V_per_m2": 0.77, "asymmetry": 0.47, "isotope": "23Na", "quadrupole_coupling_size_MHz": 1.93, "highest_NQR_line_MHz": 1.0}, "C": {"Vzz_1e21_V_per_m2": 3.21, "asymmetry": 0.0}, "O": {"Vzz_1e21_V_per_m2": 12.3, "asymmetry": 0.94, "isotope": "17O", "quadrupole_coupling_size_MHz": 7.62, "highest_NQR_line_MHz": 2.04}, "Cl": {"Vzz_1e21_V_per_m2": -3.08, "asymmetry": 0.0, "Vzz_axis": "along c", "isotope": "35Cl", "quadrupole_coupling_size_MHz": 6.09, "highest_NQR_line_MHz": 3.05}}}, "ground_state": {"method": "r²SCAN", "program": "dft", "energy_above_hull_meV_per_atom": 17, "magnetic_order": "none"}, "notes_on_the_results": {"notes": ["By Löwdin's projections, Cl's p orbital along the axis of Vzz holds 1.94 electrons, and the two across it 1.91 each on average. These counts move charge from anions to cations, so they compare only between sites with like neighbours, and to about 0.03 electron. In our tests an imbalance of under 0.2 electron followed the gradient poorly.", "Where the asymmetry is near 1, Vzz's sign and axis say little."]}, "run_times": {"this_property": ["r²SCAN single point with electric field gradients (16 atoms, 175 k-points): 10 s on 4 vCPUs (Intel Xeon).", "r²SCAN single point (16 atoms, 175 k-points): 19 s on 4 vCPUs (Intel Xeon).", "Together these used 1.9 vCPU-minutes."]}}